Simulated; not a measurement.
{"formula": "Ca2AuZn3", "space_group": "Fmmm", "property": "plasma frequency and Fermi velocity", "method": {"name": "r²SCAN", "program": "The DFT code and BoltzTraP2 26.3.1", "known_error": "In our tests on 28 metals, its plasma frequencies missed the measured ones by 13% in the median and were mostly too high, most of all in the magnets Fe and FeSn, at 1.7 and 2.6 times the measured."}, "notes": ["BoltzTraP2 interpolated the bands from 6804 irreducible k-points. The sums over the Fermi surface are at 300 K, without spin–orbit coupling. The plasma frequency is Drude's, unscreened. All electrons are taken to have one mean free path λ, which isn't calculated. Correlations that make electrons heavier are left out."], "caution": "The crystal's structure or ground state is in some doubt; see the notes after the results.", "values": {"plasma_frequency_eV": 5.17, "rms_fermi_velocity_1e5_m_per_s": 7.14, "resistivity_times_mean_free_path_1e-16_ohm_m2": 14.4, "lowest_plasma_frequency_eV": 4.95, "highest_plasma_frequency_eV": 5.44, "resistivity_times_mean_free_path_along_best_axis_1e-16_ohm_m2": 13.1, "resistivity_times_mean_free_path_along_worst_axis_1e-16_ohm_m2": 15.6}, "structure": {"cell": {"a": 7.581, "b": 8.931, "c": 15.387}, "sites": [["Ca", "8f", 0.25, 0.25, 0.25], ["Ca", "8g", 0.2445, 0, 0], ["Au", "8i", 0, 0, 0.1667], ["Zn", "8i", 0, 0, 0.3358], ["Zn", "16m", 0, 0.2463, 0.4177]], "relaxed_in": "r²SCAN", "starting_structure": "a calculated one from the Alexandria database"}, "ground_state": {"method": "r²SCAN", "program": "dft", "energy_above_hull_meV_per_atom": 31, "magnetic_order": "none"}, "notes_on_the_results": {"notes": ["The plasma frequency is 5.44 eV along c, 5.11 along b and 4.95 along a, with a root mean square of 5.17. On their own k-mesh, these sums have 0.44 states per eV and atom at the Fermi level.", "The resistivity times λ is 13.1 × 10⁻¹⁶ Ω m² along c, 14.6 along b and 15.6 along a, with a harmonic mean of 14.4.", "The remaining notes are on the crystal's structure and ground state.", "Another structure of this formula, one from OQMD in space group Cm, lies 21 meV per atom below the crystal."]}, "run_times": {"this_property": ["r²SCAN single point with band energies, 16 runs (12 atoms, 189 k-points): from 12 s (bands at 56 k-points) to 1.7 min (bands at 1,360 k-points) on 16 vCPUs, summing to 13 min.", "BoltzTraP2, band interpolation and Boltzmann transport, 5 runs (12 atoms, 8 bands): from 6 s (56 irreducible k-points) to 33 s (2,357 irreducible k-points) on 4 vCPUs (Intel Xeon), summing to 66 s.", "BoltzTraP2, band interpolation and Boltzmann transport (12 atoms, 8 bands, 6,804 irreducible k-points): 2.5 min on 32 vCPUs (Intel Xeon).", "Together these used 4.8 vCPU-hours."]}}